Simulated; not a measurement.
{"formula": "W7MoSe16", "space_group": "P-6m2", "property": "point defect", "of": {"defect": "Fe on W's site", "site": ["W", "3k", 0.8327, 0.1673, 0.5]}, "method": {"name": "r²SCAN+rVV10 supercell at one k-point, searched from several starting structures in PBEsol, corrected for its size, and set against HSE06's band edges", "program": "VASP 6.6.1, with our DFT code for the band edges and the permittivity, and pydefect 0.10.1 for the correction", "known_error": "Twenty-nine levels of Ti to Cu, nearly all in tetrahedral semiconductors, were 0.2 eV from measured ones on average, but both in gaps of over 3.5 eV were 0.8 too high; formation energies were 0.5 eV off for Schottky and Frenkel pairs, nearly all in halides, and a like calculation of neutral oxygen vacancies was 0.8 eV off."}, "notes": ["Charges from +2 to −4 were calculated, in a supercell of 72 atoms whose images lie 11.4 Å apart. There, at one mean-value k-point, away from Γ, VASP relaxed 36 defect structures with PBEsol, and then, with r²SCAN+rVV10, the best at each charge that the defect held. A relaxation stops, often at its first step in the second functional, once it is predicted to gain under 4 meV more in the first or 8 meV in the second, and that gain is counted. One that runs out of steps may have up to 50 meV left. The size correction (after Kumagai and Oba) uses a static permittivity of 6.4 to 14.8 by axis. Of three sites it is on the one that is lowest at a charge of −2, by 0.02 and 0.05 eV in PBEsol. Its other charges were started only there, and on another site its levels may differ.", "Only the nearest neighbours are listed, so longer bonds may be left out."], "caution": "Some of these results are doubtful; see the notes after them.", "structure": {"cell": {"a": 6.602, "c": 13.143}, "sites": [["W", "1a", 0, 0, 0], ["W", "3j", 0.5, 0.5, 0], ["W", "3k", 0.8327, 0.1673, 0.5], ["Mo", "1d", "1/3", "2/3", 0.5], ["Se", "2g", 0, 0, 0.3737], ["Se", "2h", "1/3", "2/3", 0.1267], ["Se", "6n", 0.5001, 0.4999, 0.3734], ["Se", "6n", 0.8333, 0.1667, 0.1267]], "relaxed_in": "r²SCAN+rVV10", "starting_structure": "an ordered model of a disordered alloy, made by putting other elements into a structure from the Materials Project or the Crystallography Open Database and relaxing it with the learned potential PET-OMat"}, "values": {"host_band_gap_eV": 1.48, "stable_charges": [1, 0, -1, -2], "transition_levels": [{"charges": "+1/0", "above_valence_band_eV": 0.21, "below_conduction_band_eV": 1.27}, {"charges": "0/-1", "above_valence_band_eV": 0.88, "below_conduction_band_eV": 0.6}, {"charges": "-1/-2", "above_valence_band_eV": 1.21, "below_conduction_band_eV": 0.27}], "formation_energy_with_fermi_level_at_valence_band_top_eV": {"+2": 1.75, "+1": 1.46, "0": 1.67, "-1": 2.55, "-2": 3.76, "-3": 5.27}, "formation_energy_with_fermi_level_in_mid_gap_eV": 1.67, "growth_for_these_energies": {"favours_the_defect": "most", "chemical_potentials_from_elements_at_0_K_eV": {"Fe": -0.67, "W": -1.49}, "in_equilibrium_with": ["solid W₂MoSe₆ from our own calculations", "solid FeSe₂ from the Materials Project"]}, "unpaired_electrons": {"+1": 1, "0": 2, "-1": 3, "-2": 4}, "capture_of_a_carrier": {"charge_before": -1, "captures": "hole", "zero_phonon_line_eV": 0.88, "relaxation_energy_eV": 0.1, "mean_phonon_energy_meV": 17, "huang_rhys_factor": 5.7, "classical_barrier_to_nonradiative_capture_eV": 1.56, "emission_peak_if_radiative_eV": 0.78, "emission_width_at_300_K_eV": 0.17}}, "ground_state": {"method": "r²SCAN+rVV10", "program": "our DFT code", "energy_above_hull_meV_per_atom": 0, "magnetic_order": "none"}, "notes_on_the_results": {"notes": ["Aligned by the mean electrostatic potential, HSE06's valence-band top lies 0.19 eV below r²SCAN+rVV10's, and its conduction-band bottom 0.20 eV above r²SCAN+rVV10's, whose gap is 1.09 eV with the supercell's settings. These values leave out spin–orbit coupling, which narrows the ground state's gap by 0.07 eV. Unless it is said below, a deep level stays put while those edges move, so its depth changes by that edge's shift.", "At a charge of −2, with four unpaired electrons and 69% of the atoms' spin on one Fe, it has 6 Se at 2.40 to 2.59 Å, where W had 6 Se at 2.53 Å. At a charge of −1, with three unpaired electrons and 59% of the atoms' spin on one Fe, it has 6 Se at 2.42 Å, where W had 6 Se at 2.53 Å. At a charge of 0, with two unpaired electrons and 56% of the atoms' spin on one Fe, it has 6 Se at 2.40 to 2.43 Å, where W had 6 Se at 2.53 Å. At a charge of +1, with one unpaired electron and 52% of the atoms' spin on one Fe, it has 6 Se at 2.39 to 2.44 Å, where W had 6 Se at 2.53 Å.", "At a charge of −1 the defect can capture a hole from the valence-band top, which frees 0.88 eV. The atoms then move, by 2.2 amu^½ Å in mass-weighted distance, and give 0.10 eV to phonons, so the emission peaks at 0.78 eV. By the forces that set off that motion, the phonons' mean energy is 17 meV, and so the Huang–Rhys factor is 5.7. That makes the band 0.10 eV wide at half its height in the cold, and 0.17 eV at 300 K. The two states' parabolas cross 1.6 eV up, which is the classical barrier to capture without light. Any error in HSE06's gap passes into these energies. Stiff modes rule the phonons' mean energy, so the Huang–Rhys factor is a lower bound. This isn't the light of a transition within Fe's own d or f shells, which wasn't calculated. In our tests in GaN, this method's emission peaks were 0.15 to 0.9 eV too low.", "Where Fe has a partly filled d or f shell, its levels are less sure, since r²SCAN misplaces such a shell. That near the conduction-band bottom, and at so high a charge, (−1/−2) may not lie in the gap at all, given the error of the correction for the cell's size.", "With the Fermi level at the valence-band top, the formation energy is 8.53 eV at a charge of −4. By these runs that charge is never stable, and in a larger cell the defect may not keep it.", "The remaining notes are on the crystal's structure and ground state.", "At its size, the gap in r²SCAN+rVV10 is typically 20 to 40% too narrow, by our tests, and can be under half the real one."]}, "run_times": {"this_property": ["Our DFT code, r²SCAN single point, 2 runs (24 atoms): 18 s (32 k-points) and 41 s (108 k-points) on 4 vCPUs (AMD EPYC 9R45).", "Our DFT code, r²SCAN single point with band energies (24 atoms, 32 k-points, bands at 40 k-points): 27 s on 16 vCPUs (AMD EPYC).", "Our DFT code, r²SCAN single point with band energies, 3 runs (24 atoms): from 33 s (32 k-points, bands at 8 k-points) to 36 s (75 k-points, bands at 4 k-points) on 4 vCPUs (AMD EPYC), summing to 1.7 min.", "Our DFT code, HSE06 single point with band energies (24 atoms, 32 k-points, bands at 2 k-points): 2.4 min on 32 vCPUs (AMD EPYC).", "Our DFT code, r²SCAN DFPT Γ-point phonons, permittivity and Born charges with their ground state (24 atoms, 75 k-points, further k-points of its own for the field's response): 4.9 min on 16 vCPUs (AMD EPYC).", "pydefect, finite-size charge corrections, 38 runs: 2 to 4 s each on 4 vCPUs, summing to 93 s.", "Its runs, timed or not, include those on the perfect crystal, and any on an element, but not those behind its hull of competing phases."]}}